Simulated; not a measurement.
{"material": "amorphous Sr₀.₆Zn₀.₄O₁ on monolayer MoSe₂", "family": "amorphous insulators on monolayer channels", "design": {"channel": "MoSe2", "host": "Sr", "guest": "Zn", "share": 0.4, "nitrogen": 0}, "what": "one periodic stack of amorphous Sr₀.₆Zn₀.₄O₁ and monolayer MoSe₂, with two interfaces", "formula": "Mo12Sr40Zn27H8O71Se24", "method": "A stack is periodic, with one perfect trigonal prismatic sheet of 12 formula units between the two faces of a film of the insulator. The film was melted and quenched alone by the learned potential PET-MAD, with every mass set to 25 u, and four hydrogens on each face, which extra anions balance (two H₂O in an oxide). Restraints kept it within 21 Å, the anions apart, and each hydrogen on an anion near its face. That potential, with D3's dispersion, laid the sheet on the film and set the stack's height. Then r²SCAN+rVV10 relaxed its atoms for up to about eight steps at Γ, and r²SCAN at one other k-point lined up the sheet and the film's middle by the potentials at their atoms. The insulator's edges are medians over 6 cells of the glass alone, which PET-MAD quenched and r²SCAN relaxed. They are from PBE0 with 1/ε∞ of exact exchange, in one snapshot of PET-MAD's zero-point and 300 K vibrations. The sheet is cut from the 2H crystal, as r²SCAN+rVV10 relaxes that. Its edges are the free sheet's in HSE06, each moved as spin–orbit coupling moves r²SCAN's. The code is our DFT code, but for the crystal, the spin–orbit shifts and the glass's ε∞, which are VASP's.", "check_against_measurements": {"summary": "This method failed its check, against 20 barriers for holes by photoemission on MoS₂ and WS₂ of one or more layers. A change of insulator was 1.31 eV off (root mean square), where 0.5 was allowed and predicting no change gives 1.28. The values were 1.0 eV off, and the worst, one each of TiO₂ and ZnO, 2.5 eV. Three changes of channel on silica were 0.95 eV off, against 0.57. Six conduction edges by internal photoemission were from 0.4 eV too low to 1.4 eV too high. These figures are from before hydrogen was tethered to the anions in the melt. The channel's gap, which the barrier for electrons subtracts, is unchecked, as are the density, the permittivity and the bonds.", "properties": {}}, "caveats": ["The barriers rest on the dipoles of the film's faces, which the potential and the assumed amount of hydrogen set, and the standard errors leave that out. The potential feels no long-range field, and nothing keeps a film unpolarised. So a stack's barriers are for the film's middle, between faces whose own can differ by 2 eV. An insulator that is grown on a sheet may meet it quite differently, and its screening of the sheet's gap isn't included.", "A stack has a gap if r²SCAN gives it over 0.3 eV at its one k-point. The others are averaged in, and the mean is unsound if they are the majority.", "By our own rule, a cell is partly crystallised if its cations' strongest Bragg peak is over half a perfect crystal's. Glassy ones have 0.15 to 0.4 of it, and some lie between.", "The hybrid's gaps of these glasses can miss those of real films by about 2 eV either way. Silica's is 9.9 eV against a measured 8.9 (Afanas'ev and Stesmans, 2000).", "The quick quench leaves defects in some films, such as molecules of water, or silicon with under four anions."], "this_stack": {"electron_barrier_ev": 1.76, "hole_barrier_ev": 0.555, "r2scan_gap_at_one_k_point_ev": 0.811}, "mean_of_all_stacks": {"electron_barrier_ev": null, "hole_barrier_ev": null, "percent_with_a_gap": 25.0}, "partly_crystallised": false, "strongest_bragg_peak_of_the_cations": 0.172, "closest_pair_across_without_hydrogen": {"atoms": "Se–Zn", "angstrom": 2.73}, "hydrogens_on_no_anion": 0, "oxygens_with_two_or_more_hydrogens": 0, "quench_ps": 16.5, "structure_from_learned_potential": {"lattice_angstrom": [[11.46, 0.0, 0.0], [-5.73, 9.924, 0.0], [0.0, 0.0, 27.983]], "sites_fractional": [["Mo", 0.148, 0.6571, 0.0548], ["Se", 0.818, 0.3246, 0.9953], ["Se", 0.8161, 0.3222, 0.1142], ["Mo", 0.3174, 0.9917, 0.0537], ["Se", 0.9826, 0.6556, 0.9948], ["Se", 0.983, 0.6566, 0.1141], ["Mo", 0.1498, 0.1575, 0.0537], ["Se", 0.8171, 0.8223, 0.9962], ["Se", 0.8165, 0.8226, 0.1131], ["Mo", 0.318, 0.49, 0.0542], ["Se", 0.9818, 0.1561, 0.9948], ["Se", 0.9833, 0.1566, 0.1137], ["Mo", 0.4832, 0.8216, 0.0537], ["Se", 0.1485, 0.4896, 0.9966], ["Se", 0.1498, 0.4907, 0.113], ["Mo", 0.4825, 0.324, 0.0536], ["Se", 0.1491, 0.9893, 0.9947], ["Se", 0.1511, 0.9911, 0.1124], ["Mo", 0.6487, 0.6554, 0.0547], ["Se", 0.3159, 0.3234, 0.9944], ["Se", 0.3161, 0.3231, 0.1132], ["Mo", 0.817, 0.9901, 0.0543], ["Se", 0.484, 0.656, 0.9946], ["Se", 0.4825, 0.6567, 0.1138], ["Mo", 0.6512, 0.1582, 0.0535], ["Se", 0.3149, 0.8222, 0.996], ["Se", 0.3182, 0.8251, 0.1125], ["Mo", 0.8177, 0.4902, 0.0549], ["Se", 0.4848, 0.1576, 0.9942], ["Se", 0.4845, 0.1588, 0.112], ["Mo", 0.9837, 0.8216, 0.0544], ["Se", 0.6508, 0.4901, 0.9962], ["Se", 0.6485, 0.4885, 0.1135], ["Mo", 0.9817, 0.322, 0.0547], ["Se", 0.6505, 0.9899, 0.9945], ["Se", 0.6476, 0.9892, 0.1119], ["O", 0.9027, 0.5272, 0.4131], ["O", 0.7278, 0.1769, 0.9059], ["O", 0.0468, 0.586, 0.5734], ["O", 0.2276, 0.223, 0.4664], ["Sr", 0.8075, 0.5912, 0.5655], ["Sr", 0.9897, 0.2702, 0.3731], ["O", 0.6542, 0.4398, 0.7853], ["O", 0.4023, 0.1877, 0.836], ["O", 0.8615, 0.7697, 0.3781], ["Zn", 0.3364, 0.3461, 0.5184], ["O", 0.5296, 0.1202, 0.6423], ["Zn", 0.5495, 0.7913, 0.5333], ["O", 0.3958, 0.8668, 0.8857], ["O", 0.4214, 0.0354, 0.2156], ["O", 0.976, 0.8382, 0.578], ["O", 0.7123, 0.5471, 0.8822], ["O", 0.457, 0.0969, 0.4864], ["Sr", 0.7512, 0.5726, 0.7082], ["Sr", 0.9738, 0.9716, 0.3325], ["O", 0.4697, 0.4752, 0.4755], ["O", 0.9777, 0.9944, 0.2488], ["Sr", 0.4861, 0.5084, 0.615], ["O", 0.137, 0.6821, 0.8407], ["O", 0.5564, 0.6086, 0.7039], ["O", 0.039, 0.3754, 0.4572], ["Zn", 0.7842, 0.6027, 0.4162], ["O", 0.1894, 0.947, 0.3216], ["Sr", 0.9435, 0.3219, 0.5444], ["Sr", 0.7032, 0.3501, 0.339], ["Sr", 0.1068, 0.2396, 0.2537], ["Sr", 0.9047, 0.5978, 0.8311], ["Zn", 0.864, 0.3705, 0.4483], ["Sr", 0.2416, 0.5959, 0.8891], ["Sr", 0.2374, 0.2609, 0.8585], ["Zn", 0.602, 0.7885, 0.7148], ["Zn", 0.7988, 0.1856, 0.2648], ["Zn", 0.7513, 0.0544, 0.7723], ["Zn", 0.6759, 0.062, 0.3625], ["Sr", 0.411, 0.6311, 0.2821], ["O", 0.6276, 0.4984, 0.3773], ["Sr", 0.7415, 0.1105, 0.6603], ["O", 0.9598, 0.3155, 0.2917], ["O", 0.2405, 0.8592, 0.7579], ["Zn", 0.1659, 0.3502, 0.6127], ["O", 0.8551, 0.372, 0.8244], ["O", 0.4331, 0.1995, 0.3719], ["Sr", 0.4303, 0.87, 0.6114], ["O", 0.2326, 0.3007, 0.7745], ["O", 0.6567, 0.4466, 0.6269], ["O", 0.1588, 0.2152, 0.3413], ["Zn", 0.9729, 0.8761, 0.6482], ["Zn", 0.2839, 0.1424, 0.3284], ["O", 0.6433, 0.1303, 0.3034], ["O", 0.9691, 0.2737, 0.6268], ["Sr", 0.7426, 0.8709, 0.2286], ["O", 0.43, 0.2297, 0.7146], ["Sr", 0.0116, 0.4953, 0.6661], ["Sr", 0.671, 0.0411, 0.471], ["O", 0.1114, 0.8946, 0.4561], ["Zn", 0.0743, 0.2319, 0.4793], ["O", 0.9086, 0.7388, 0.7653], ["Sr", 0.6251, 0.7642, 0.3814], ["O", 0.2212, 0.717, 0.4261], ["Sr", 0.2459, 0.9378, 0.8426], ["Sr", 0.9451, 0.966, 0.7678], ["Sr", 0.4069, 0.9347, 0.2978], ["O", 0.6421, 0.8109, 0.4714], ["Sr", 0.0485, 0.6755, 0.4799], ["O", 0.1172, 0.0013, 0.7032], ["O", 0.2637, 0.9274, 0.593], ["O", 0.1966, 0.3983, 0.5449], ["O", 0.1512, 0.7497, 0.2107], ["Sr", 0.8226, 0.9311, 0.5694], ["O", 0.6267, 0.1152, 0.7869], ["O", 0.8198, 0.024, 0.3808], ["O", 0.7389, 0.8323, 0.8829], ["O", 0.7757, 0.3514, 0.7027], ["Zn", 0.221, 0.5832, 0.5727], ["Sr", 0.6308, 0.2963, 0.8704], ["Zn", 0.7553, 0.636, 0.319], ["O", 0.6592, 0.7163, 0.2955], ["O", 0.6331, 0.9798, 0.5623], ["Zn", 0.2355, 0.1844, 0.7282], ["O", 0.2277, 0.4775, 0.2286], ["Sr", 0.0532, 0.7128, 0.3589], ["O", 0.6332, 0.687, 0.5639], ["O", 0.9095, 0.0984, 0.505], ["Sr", 0.2928, 0.568, 0.4647], ["Zn", 0.0066, 0.151, 0.6733], ["O", 0.2343, 0.6877, 0.3134], ["Zn", 0.1797, 0.6781, 0.7764], ["Sr", 0.3722, 0.3748, 0.3924], ["O", 0.4971, 0.903, 0.3773], ["Zn", 0.0975, 0.7689, 0.5989], ["Zn", 0.5713, 0.0021, 0.2095], ["O", 0.7308, 0.2231, 0.4082], ["O", 0.8734, 0.0985, 0.8321], ["O", 0.1402, 0.5329, 0.7387], ["O", 0.7614, 0.0927, 0.2076], ["O", 0.4149, 0.5325, 0.8633], ["Zn", 0.3249, 0.7135, 0.3738], ["Zn", 0.6041, 0.2973, 0.6697], ["O", 0.3851, 0.5859, 0.379], ["Sr", 0.6297, 0.6407, 0.8166], ["Sr", 0.9084, 0.9042, 0.4518], ["Zn", 0.0746, 0.8143, 0.7264], ["Zn", 0.4732, 0.2908, 0.7801], ["Sr", 0.5655, 0.2062, 0.5602], ["Sr", 0.3317, 0.9733, 0.4159], ["O", 0.688, 0.8587, 0.7767], ["Sr", 0.5746, 0.3096, 0.4471], ["O", 0.8743, 0.9681, 0.6531], ["O", 0.8704, 0.5695, 0.3009], ["Sr", 0.4536, 0.018, 0.7282], ["Sr", 0.3131, 0.4873, 0.7148], ["O", 0.9929, 0.715, 0.6649], ["Sr", 0.3032, 0.1192, 0.6382], ["O", 0.3604, 0.7167, 0.5357], ["O", 0.2648, 0.5446, 0.6356], ["Sr", 0.0258, 0.3291, 0.7874], ["O", 0.5076, 0.8353, 0.2408], ["Sr", 0.1618, 0.9562, 0.232], ["Zn", 0.737, 0.312, 0.7696], ["Sr", 0.2299, 0.0383, 0.5196], ["O", 0.8052, 0.6598, 0.483], ["O", 0.2048, 0.2656, 0.6655], ["O", 0.3095, 0.2027, 0.2567], ["Zn", 0.9167, 0.985, 0.8704], ["Zn", 0.8994, 0.2653, 0.8794], ["O", 0.079, 0.0068, 0.8514], ["Sr", 0.0513, 0.5468, 0.2585], ["O", 0.5473, 0.8991, 0.6873], ["O", 0.7637, 0.3477, 0.5103], ["Sr", 0.6326, 0.9744, 0.8642], ["Zn", 0.6268, 0.637, 0.4933], ["O", 0.9024, 0.1488, 0.729], ["O", 0.0893, 0.3596, 0.8746], ["O", 0.3803, 0.266, 0.5697], ["H", 0.2533, 0.5025, 0.1959], ["H", 0.2393, 0.7663, 0.2019], ["H", 0.3988, 0.2728, 0.249], ["H", 0.4516, 0.1299, 0.2135], ["H", 0.4639, 0.5405, 0.8923], ["H", 0.7391, 0.7907, 0.9128], ["H", 0.4029, 0.8934, 0.9187], ["H", 0.7193, 0.576, 0.9148]]}, "structure_after_r2scan": {"lattice_angstrom": [[11.46, 0.0, 0.0], [-5.73, 9.924, 0.0], [0.0, 0.0, 27.983]], "sites_fractional": [["Mo", 0.0926, 0.6536, 0.054], ["Se", 0.7603, 0.3214, 0.993], ["Se", 0.7594, 0.3178, 0.1133], ["Mo", 0.2609, 0.9869, 0.0527], ["Se", 0.9256, 0.6525, 0.995], ["Se", 0.9277, 0.6522, 0.1145], ["Mo", 0.0914, 0.1526, 0.053], ["Se", 0.7599, 0.8176, 0.9966], ["Se", 0.7595, 0.8201, 0.1135], ["Mo", 0.2587, 0.4858, 0.0532], ["Se", 0.9254, 0.1524, 0.9928], ["Se", 0.9261, 0.1536, 0.1135], ["Mo", 0.4262, 0.8196, 0.0523], ["Se", 0.0915, 0.4867, 0.9942], ["Se", 0.0914, 0.4853, 0.1127], ["Mo", 0.4251, 0.3192, 0.0531], ["Se", 0.0906, 0.9842, 0.9942], ["Se", 0.0957, 0.988, 0.1129], ["Mo", 0.5913, 0.6514, 0.0548], ["Se", 0.2581, 0.319, 0.9935], ["Se", 0.2582, 0.3188, 0.1126], ["Mo", 0.7617, 0.9884, 0.0537], ["Se", 0.4279, 0.6522, 0.9943], ["Se", 0.4239, 0.6534, 0.1132], ["Mo", 0.5941, 0.1553, 0.0524], ["Se", 0.2574, 0.8181, 0.9936], ["Se", 0.262, 0.8212, 0.112], ["Mo", 0.7598, 0.4862, 0.0548], ["Se", 0.4267, 0.1542, 0.9928], ["Se", 0.4268, 0.154, 0.112], ["Mo", 0.9274, 0.8185, 0.0549], ["Se", 0.5932, 0.4865, 0.9951], ["Se", 0.5906, 0.484, 0.1138], ["Mo", 0.9245, 0.3177, 0.0529], ["Se", 0.5964, 0.9888, 0.9937], ["Se", 0.5919, 0.9868, 0.111], ["O", 0.9165, 0.5245, 0.4174], ["O", 0.759, 0.1884, 0.9112], ["O", 0.0593, 0.5927, 0.5745], ["O", 0.2347, 0.2119, 0.4638], ["Sr", 0.827, 0.6152, 0.5724], ["Sr", 0.9933, 0.2627, 0.3693], ["O", 0.6832, 0.4524, 0.7875], ["O", 0.4297, 0.2044, 0.8363], ["O", 0.8632, 0.7565, 0.3789], ["Zn", 0.3388, 0.3326, 0.5158], ["O", 0.5554, 0.1366, 0.6451], ["Zn", 0.5591, 0.7927, 0.5305], ["O", 0.4229, 0.8848, 0.8893], ["O", 0.4087, 0.0067, 0.2117], ["O", 0.0056, 0.8601, 0.5797], ["O", 0.7376, 0.552, 0.8851], ["O", 0.4535, 0.0821, 0.4819], ["Sr", 0.7665, 0.59, 0.7113], ["Sr", 0.9794, 0.9615, 0.3337], ["O", 0.4758, 0.471, 0.476], ["O", 0.9767, 0.9822, 0.2493], ["Sr", 0.4833, 0.4947, 0.6013], ["O", 0.1664, 0.6982, 0.8404], ["O", 0.5819, 0.6329, 0.7312], ["O", 0.0485, 0.3642, 0.4546], ["Zn", 0.7909, 0.5911, 0.4188], ["O", 0.1888, 0.9325, 0.3194], ["Sr", 0.956, 0.3163, 0.5431], ["Sr", 0.685, 0.3249, 0.3353], ["Sr", 0.1137, 0.2278, 0.2515], ["Sr", 0.9315, 0.6129, 0.8323], ["Zn", 0.8708, 0.3575, 0.4456], ["Sr", 0.2693, 0.6142, 0.8907], ["Sr", 0.2701, 0.2801, 0.8597], ["Zn", 0.6188, 0.8115, 0.7276], ["Zn", 0.8017, 0.1723, 0.2585], ["Zn", 0.7858, 0.0887, 0.7777], ["Zn", 0.6806, 0.0497, 0.3571], ["Sr", 0.4082, 0.6118, 0.2822], ["O", 0.6333, 0.4825, 0.3806], ["Sr", 0.7636, 0.1266, 0.665], ["O", 0.9616, 0.2975, 0.2868], ["O", 0.2658, 0.8763, 0.7572], ["Zn", 0.1803, 0.362, 0.6141], ["O", 0.8864, 0.387, 0.8252], ["O", 0.4382, 0.1878, 0.3669], ["Sr", 0.4419, 0.845, 0.618], ["O", 0.2648, 0.3194, 0.7753], ["O", 0.6671, 0.4789, 0.6336], ["O", 0.1647, 0.206, 0.3379], ["Zn", 0.9985, 0.8967, 0.6498], ["Zn", 0.2866, 0.13, 0.3248], ["O", 0.6439, 0.1116, 0.2968], ["O", 0.9868, 0.2857, 0.628], ["Sr", 0.7398, 0.856, 0.2318], ["O", 0.4503, 0.2453, 0.7154], ["Sr", 0.0318, 0.5083, 0.667], ["Sr", 0.6946, 0.0425, 0.4649], ["O", 0.1171, 0.8852, 0.4556], ["Zn", 0.0798, 0.2192, 0.4751], ["O", 0.9332, 0.7559, 0.7676], ["Sr", 0.6276, 0.7531, 0.3811], ["O", 0.2287, 0.7085, 0.4242], ["Sr", 0.2748, 0.9549, 0.8426], ["Sr", 0.9662, 0.9813, 0.77], ["Sr", 0.4055, 0.919, 0.2967], ["O", 0.6528, 0.8049, 0.4698], ["Sr", 0.062, 0.6701, 0.481], ["O", 0.1364, 0.0153, 0.7041], ["O", 0.2973, 0.9316, 0.5941], ["O", 0.2129, 0.3992, 0.5458], ["O", 0.1278, 0.7216, 0.2044], ["Sr", 0.8324, 0.9375, 0.5721], ["O", 0.6539, 0.1398, 0.7912], ["O", 0.825, 0.0163, 0.3807], ["O", 0.7809, 0.8496, 0.8846], ["O", 0.7991, 0.3691, 0.7017], ["Zn", 0.2296, 0.5838, 0.5707], ["Sr", 0.6587, 0.3028, 0.8672], ["Zn", 0.7564, 0.6198, 0.3217], ["O", 0.6571, 0.6971, 0.2964], ["O", 0.6363, 0.9728, 0.563], ["Zn", 0.2584, 0.1989, 0.7284], ["O", 0.2269, 0.4644, 0.2256], ["Sr", 0.055, 0.6986, 0.3595], ["O", 0.6509, 0.6942, 0.5634], ["O", 0.9187, 0.0908, 0.5047], ["Sr", 0.3025, 0.5609, 0.463], ["Zn", 0.0308, 0.1648, 0.6748], ["O", 0.2343, 0.6737, 0.3111], ["Zn", 0.2103, 0.6956, 0.7757], ["Sr", 0.3778, 0.3614, 0.3916], ["O", 0.5033, 0.8911, 0.3733], ["Zn", 0.1224, 0.7826, 0.6009], ["Zn", 0.5642, 0.9819, 0.2079], ["O", 0.7413, 0.2175, 0.4009], ["O", 0.9076, 0.1237, 0.8365], ["O", 0.1717, 0.5499, 0.7379], ["O", 0.7539, 0.0731, 0.2017], ["O", 0.444, 0.552, 0.8681], ["Zn", 0.3276, 0.7002, 0.3716], ["Zn", 0.6282, 0.3177, 0.666], ["O", 0.388, 0.572, 0.3764], ["Sr", 0.6539, 0.6548, 0.8178], ["Sr", 0.9123, 0.8895, 0.4534], ["Zn", 0.0967, 0.829, 0.7274], ["Zn", 0.4972, 0.3116, 0.7801], ["Sr", 0.5623, 0.1465, 0.5568], ["Sr", 0.3353, 0.9627, 0.4132], ["O", 0.7153, 0.8922, 0.7865], ["Sr", 0.5832, 0.3005, 0.4499], ["O", 0.8938, 0.9833, 0.6553], ["O", 0.869, 0.5498, 0.3022], ["Sr", 0.4815, 0.0424, 0.731], ["Sr", 0.3456, 0.5027, 0.714], ["O", 0.0145, 0.7304, 0.6653], ["Sr", 0.3274, 0.1269, 0.6381], ["O", 0.3697, 0.7124, 0.5329], ["O", 0.2963, 0.5633, 0.6334], ["Sr", 0.0634, 0.352, 0.7897], ["O", 0.5043, 0.8159, 0.2395], ["Sr", 0.1518, 0.9333, 0.2316], ["Zn", 0.7692, 0.3352, 0.769], ["Sr", 0.2355, 0.0303, 0.5193], ["O", 0.8141, 0.648, 0.4867], ["O", 0.2289, 0.2789, 0.6647], ["O", 0.3098, 0.1814, 0.251], ["Zn", 0.9528, 0.0099, 0.8733], ["Zn", 0.9293, 0.2813, 0.8812], ["O", 0.1125, 0.0286, 0.8528], ["Sr", 0.0477, 0.5297, 0.2584], ["O", 0.5688, 0.9134, 0.6918], ["O", 0.7583, 0.2929, 0.5049], ["Sr", 0.662, 0.981, 0.867], ["Zn", 0.6363, 0.6315, 0.4938], ["O", 0.9323, 0.1699, 0.732], ["O", 0.1207, 0.3789, 0.8782], ["O", 0.3961, 0.259, 0.5661], ["H", 0.2593, 0.5029, 0.1945], ["H", 0.2211, 0.745, 0.2011], ["H", 0.3977, 0.2544, 0.2429], ["H", 0.4322, 0.1001, 0.2124], ["H", 0.4941, 0.5561, 0.8965], ["H", 0.785, 0.7972, 0.9107], ["H", 0.4394, 0.923, 0.9209], ["H", 0.7435, 0.5792, 0.9179]]}, "definitions": "The barrier for holes is the channel's valence edge less the insulator's, and that for electrons is the insulator's conduction edge less the channel's. By our own rule, the glass's valence edge passes over one filled level for every 20 anions, which in oxides usually puts it 0.2 to 0.7 eV under the highest, and with nitrogen can put it further. Its conduction edge passes over up to as many empty levels that are spread over fewer than ten atoms.", "notes_on_the_results": {"why_null": "Most of this design's stacks have no gap, so charge can cross their interfaces and pin the line-up. The mean barriers are left null, as are those of each stack with no gap."}, "run_times": ["r²SCAN and HSE06 on the channel in our DFT code, 2 runs (3 to 12 atoms): 10 to 58 s each on 16 vCPUs (AMD EPYC).", "melt, quench and vibrations of the glass with PET-MAD, 6 runs (114 atoms): 1,550 to 1,658 s each on 4 vCPUs (AMD EPYC).", "r²SCAN relaxation of the glass in our DFT code, 6 runs (114 atoms): 339 to 932 s each on 16 vCPUs (AMD EPYC).", "levels of the glass in our DFT code, once with HSE06 and twice with dielectric-dependent PBE0, 6 runs (114 atoms): 404 to 827 s each on 16 vCPUs (AMD EPYC, Intel Xeon).", "melt and quench of the film with PET-MAD, 16 runs (146 atoms): 1,194 to 2,770 s each on 4 vCPUs (AMD EPYC, Intel Xeon).", "relaxation of the sheet on the film with PET-MAD and D3, 16 runs (182 atoms): 185 to 622 s each on 4 vCPUs (AMD EPYC, Intel Xeon).", "r²SCAN+rVV10 relaxation of the stack in our DFT code, 16 runs (182 atoms): 108 to 421 s each on 16 vCPUs (AMD EPYC, Intel Xeon)."]}